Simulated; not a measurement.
{"formula": "Y6WO12", "space_group": "R-3", "property": "point defect", "of": {"defect": "interstitial Y"}, "method": {"name": "r²SCAN supercell at one k-point, searched from several starting structures in PBEsol, corrected for its size, and set against HSE06's band edges", "program": "VASP 6.6.1, with our DFT code for the band edges and the permittivity, and pydefect 0.10.1 for the correction", "known_error": "This sort of defect wasn't checked systematically, but donors' levels deeper than 0.1 eV were 0.4 eV from measured ones on average, and anion vacancies' 0.6 eV; formation energies were 0.5 eV off for Schottky and Frenkel pairs, nearly all in halides, and a like calculation of neutral oxygen vacancies was 0.8 eV off."}, "notes": ["Charges from +3 to +1 were calculated, in a supercell of 76 atoms whose images lie 9.8 Å apart. There, at one mean-value k-point, away from Γ, VASP relaxed nine defect structures with PBEsol, and then, with r²SCAN, the best at each charge that the defect held. A relaxation stops, often at its first step in the second functional, once it is predicted to gain under 4 meV more in the first or 8 meV in the second, and that gain is counted. One that runs out of steps may have up to 50 meV left. The size correction (after Kumagai and Oba) uses a static permittivity of 17 to 25 by axis.", "The remaining notes are on the crystal's structure and ground state.", "In a wide-gap oxide of Ti, V, Nb, Ta, Mo or W, the gap in r²SCAN is typically 0 to 15% below the measured edge of absorption, by our tests."], "caution": "Some of these results are doubtful; see the notes after them.", "values": {"host_band_gap_eV": 4.53, "stable_charges": [3, 2, 1, 0], "further_charges_may_be_stable": true, "transition_levels": [{"charges": "+3/+2", "above_valence_band_eV": 2.89, "below_conduction_band_eV": 1.64}, {"charges": "+2/+1", "above_valence_band_eV": 3.68, "below_conduction_band_eV": 0.86}, {"charges": "+1/0", "above_valence_band_eV": null, "below_conduction_band_eV": null}], "formation_energy_with_fermi_level_at_valence_band_top_eV": {"+3": -5.19, "+2": -2.3, "+1": 1.38, "0": null}, "formation_energy_with_fermi_level_in_mid_gap_eV": 1.61, "growth_for_these_energies": {"favours_the_defect": "most", "chemical_potentials_from_elements_at_0_K_eV": {"Y": -4.26}, "in_equilibrium_with": ["elemental W", "solid Y₂O₃ from the Materials Project"]}, "opposite_growth": {"chemical_potentials_from_elements_at_0_K_eV": {"Y": -8.11}, "in_equilibrium_with": ["O₂ gas at 1000 K and 1 bar", "solid Y₂WO₆ from the Materials Project"], "adds_to_formation_energy_eV": 3.85}, "unpaired_electrons": {"+3": 0, "+2": 1, "+1": 0}, "capture_of_a_carrier": {"charge_before": 2, "captures": "hole", "zero_phonon_line_eV": 2.89, "relaxation_energy_eV": 0.93, "mean_phonon_energy_meV": null, "huang_rhys_factor": null, "classical_barrier_to_nonradiative_capture_eV": null, "emission_peak_if_radiative_eV": 1.96, "emission_width_at_300_K_eV": 0.65}}, "structure": {"cell": {"a": 9.762, "c": 9.324}, "sites": [["Y", "18f", 0.0419, 0.2545, 0.6439], ["W", "3a", 0, 0, 0], ["O", "18f", 0.0318, 0.2234, 0.4002], ["O", "18f", 0.0374, 0.1824, 0.8878]], "relaxed_in": "r²SCAN", "starting_structure": "a measured one from the Crystallography Open Database"}, "ground_state": {"method": "r²SCAN", "program": "our DFT code", "energy_above_hull_meV_per_atom": 0, "magnetic_order": "none"}, "notes_on_the_results": {"notes": ["Aligned by the mean electrostatic potential, HSE06's valence-band top lies 0.75 eV below r²SCAN's, and its conduction-band bottom 0.39 eV above r²SCAN's, whose gap is 3.39 eV with the supercell's settings. These values leave out spin–orbit coupling, which narrows the ground state's gap by 0.09 eV. Unless it is said below, a deep level stays put while those edges move, so its depth changes by that edge's shift.", "The level (+1/0) isn't settled: at a charge of 0, its electron might trap itself in so polar a crystal, and no distortion that would trap it was calculated. It isn't known whether the defect can turn negative.", "At a charge of +3, it has 6 O at 2.19 Å. At a charge of +2, with one unpaired electron and 70% of the atoms' spin on one W, it has 6 O at 2.23 Å. At a charge of +1, it has 6 O at 2.16 to 2.42 Å.", "From its element at 0 K, whatever else that would form, it costs 4.26 eV less.", "At a charge of +2 the defect can capture a hole from the valence-band top, which frees 2.89 eV. The atoms then rearrange, by 23.7 amu^½ Å in mass-weighted distance, and give 0.93 eV to phonons, so the emission peaks at 1.96 eV. Of that relaxation, 0.26 eV is the correction for the cell's size, mostly for the ions' polarisation beyond it. The motion and its forces are only those within the cell. An atom moves by 1.5 Å or more, so that distance is too long if a like site lies nearer. By the forces that set off that motion, the phonons' mean energy is 72 meV, and so the Huang–Rhys factor is 13. That makes the band 0.61 eV wide at half its height in the cold, and 0.65 eV at 300 K. The two states' parabolas cross 1.0 eV up, which is the classical barrier to capture without light. Any error in HSE06's gap passes into these energies. One pair of parabolas doesn't describe so long a move, so the phonons' energy, the Huang–Rhys factor and the barrier can't be trusted. The hole is taken from its band's edge, though by this method it first traps itself in this crystal, by 0.74 eV, which would lower the zero-phonon line by as much. In our tests in GaN, this method's emission peaks were 0.15 to 0.9 eV too low.", "These further numbers aren't settled. With a calculated band mass of 6 free-electron masses, a hydrogen-like model would bind the electron at a charge of 0 by roughly 0.17 eV, though it doesn't hold for so tight an orbit.", "These numbers aren't settled, and are only for information. With the Fermi level at the valence-band top, the formation energy came out at 5.80 eV or less at a charge of 0. A bound isn't a run's energy, but that of the next charge with a weakly bound carrier added.", "O₂ is taken as no richer than at 1000 K and 1 bar, and all else is at 0 K. With the Fermi level less than 1.73 eV above the valence-band top its energy is below zero, so it would form until it had pushed the Fermi level back.", "Each charge's spin was chosen in PBEsol, at a k-point that splits degenerate levels, so a higher one may be the true one. Only its likeliest places were calculated, so a lower one may have been missed. Only the nearest neighbours are listed, so longer bonds may be left out. Where Y has a partly filled d shell, its levels are less sure, since r²SCAN misplaces such a shell. In such a compound of W, HSE06's gap may be too wide as well as too narrow, and the levels' depths err with it. The edges' error also passes into the formation energies of charged states, and of those with a shallow or localised carrier."]}, "run_times": {"this_property": ["Our DFT code, r²SCAN single point (19 atoms, 54 k-points): 8 s on 4 vCPUs (Intel Xeon).", "Our DFT code, HSE06 single point with band energies (19 atoms, 3×3×3 k-mesh, bands at 4 k-points): 59 s on 16 vCPUs (AMD EPYC).", "Our DFT code, r²SCAN single point with band energies (19 atoms, 100 k-points, bands at 4 k-points): 12 s on 4 vCPUs (AMD EPYC).", "Our DFT code, r²SCAN DFPT Γ-point phonons, permittivity and Born charges with their ground state (19 atoms, 54 k-points, further k-points of its own for the field's response): 30 s on 16 vCPUs (AMD EPYC).", "pydefect, finite-size charge corrections, 14 runs: 2 to 3 s each on 4 vCPUs (AMD EPYC), summing to 30 s.", "Its runs, timed or not, include those on the perfect crystal, and any on an element, but not those behind its hull of competing phases."]}}